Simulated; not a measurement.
{"conductor": "CuAl2 (θ phase)", "space_group": "I4/mcm (140)", "shape": "a free-standing (100) film with both faces ending in Al that, as cut, lies 1.09 Å above the next layer, of Al", "atoms_in_the_bare_cut's_repeat": "Al12Cu4", "nominal_thickness_nm_at_r²SCAN's_lattice": 0.8, "series": ["The (100) films of CuAl2 (θ phase) with both faces ending in Al that, as cut, lies 1.09 Å above the next layer, of Al", "Conductors' bare films of about 0.7 nm in thickness"], "about": "The ballistic conductance counts the channels that are open along the current, with the atoms at rest. It's the most that this perfect periodic structure could pass, with ideal contacts, and isn't a resistivity: a real line conducts far less once it's longer than a mean free path, and roughness can scatter its surface's states most.", "method": "Plane-wave PAW DFT in VASP, in r²SCAN, PBEsol and RPBE, at 450 eV, with the datasets Al and Cu, about 15 Å of vacuum and no dipole correction. The structure is r²SCAN's, and in PBEsol and RPBE it's scaled evenly to that method's own bulk volume, without being relaxed again. The self-consistent run, which gives the work function, has a Gaussian smearing of 0.06 eV, and k-points that span 60 Å or more. In its fixed potential we took the bands and their slopes at 680 k-points in r²SCAN, on a mesh that is 3 times as fine near the Fermi level. Our own script then continued each level linearly across its cell of that mesh, found the chemical potential at 300 K, and averaged the number of open channels over the electrons' energies. The bulk's values are calculated likewise, along the same direction. The nominal thickness is that of a layer that holds the conductor's atoms at the bulk's mean volume for an atom. The excess energy is at 0 K, over as much of the bulk crystal as its atoms make, with the rest as Al metal. That is a lower bound, as the conductor may form a richer compound before it can stand beside that element. 1 fΩ m² is 10⁻¹⁵ Ω m², and one quantum is 77.5 µS.", "structure_found_by": "It's a flat cut through the crystal. It keeps r²SCAN's bulk lattice along its plane, in the shortest repeat. PBEsol relaxed all its atoms, both as cut and from a shaken start with no symmetry. The shaken one ended no lower, to within 6 meV, so r²SCAN then relaxed the other. Longer repeats and other packings weren't searched, so it needn't be the lowest form, and a real film might reconstruct or break up. r²SCAN's relaxation has 0.1 eV of smearing, and k-points that span 40 Å or more. With those it also tried a start with parallel moments and one with mixed signs. No moment of 0.1 μB stayed that lowers the cell by 3 meV, so the final runs start with no spin.", "tests": "Our sums gave free electrons' exact conductance within 1% in one, two and three dimensions, but they can miscount at a node or a small gap, usually upwards, unless the mesh there is very fine. Several metals' bulk conductances are within about 1% of those that a second code, our DFT code, gave by another method, and CoSi's and CuAl2's within 3%. A finer mesh moved most tested bulks' by at most about 1%. In seven films, of Cu, Ru, Mo, NiAl, MoP, CoSi and NbAs, a cutoff of 600 eV, 5 Å more vacuum, denser k-points or a finer mesh for the bands moved r²SCAN's conductance by at most 1.1%, its excess energy by 0.4% and its work function by 0.03 eV (0.7%). ", "lab_check": "The conductance hasn't been checked against measurements. The work functions missed our check, on 24 clean faces of ten elements, in films of 1.5 nm or more, against Derry, Kern and Worth's recommended values (as arXiv:1902.07811 quotes them). On average r²SCAN's were 0.28 eV (5.9%) off, PBEsol's 0.20 eV (4.2%) and RPBE's 0.41 eV (8.7%), mostly too low, where our mark was 5%. Their changes between faces were 38 to 43% off, against a mark of 35%, though about 89% had the right sign.", "results": {"r²SCAN": {"ballistic_conductance_along": {"[001]": {"in_quanta_of_2e2_over_h_per_nm_of_width": 8.45, "per_area_of_the_cross_section_per_fOhm_m2": 0.819, "the_bulk's_per_fOhm_m2": 1.11, "over_the_bulk's": 0.735, "quanta_with_the_chemical_potential_shifted_by_eV": {"-0.2": 8.61, "-0.1": 8.44, "+0.1": 8.57, "+0.2": 9.29}, "conductivity_over_the_bulk's_if_all_states_had_one_lifetime": 0.795}, "[010]": {"in_quanta_of_2e2_over_h_per_nm_of_width": 7.73, "per_area_of_the_cross_section_per_fOhm_m2": 0.75, "the_bulk's_per_fOhm_m2": 0.928, "over_the_bulk's": 0.808, "quanta_with_the_chemical_potential_shifted_by_eV": {"-0.2": 8.27, "-0.1": 7.94, "+0.1": 7.77, "+0.2": 8.45}, "conductivity_over_the_bulk's_if_all_states_had_one_lifetime": 0.906}}, "density_of_states_at_the_chemical_potential_per_eV_and_atom_of_the_conductor": 0.221, "the_bulk's_density_of_states": 0.309, "work_function_eV": 4.38, "excess_energy_eV_per_atom": 0.272, "excess_energy_per_nominal_surface_J_m2": 1.21}, "PBEsol": {"lengths_scaled_by": 1.0025, "ballistic_conductance_along": {"[001]": {"in_quanta_of_2e2_over_h_per_nm_of_width": 8.82, "per_area_of_the_cross_section_per_fOhm_m2": 0.853, "the_bulk's_per_fOhm_m2": 1.14, "over_the_bulk's": 0.746, "quanta_with_the_chemical_potential_shifted_by_eV": {"-0.2": 8.87, "-0.1": 8.79, "+0.1": 8.97, "+0.2": 9.67}, "conductivity_over_the_bulk's_if_all_states_had_one_lifetime": 0.798}, "[010]": {"in_quanta_of_2e2_over_h_per_nm_of_width": 7.89, "per_area_of_the_cross_section_per_fOhm_m2": 0.763, "the_bulk's_per_fOhm_m2": 0.954, "over_the_bulk's": 0.799, "quanta_with_the_chemical_potential_shifted_by_eV": {"-0.2": 8.39, "-0.1": 8.11, "+0.1": 7.89, "+0.2": 8.49}, "conductivity_over_the_bulk's_if_all_states_had_one_lifetime": 0.876}}, "density_of_states_at_the_chemical_potential_per_eV_and_atom_of_the_conductor": 0.24, "the_bulk's_density_of_states": 0.327, "work_function_eV": 4.35, "excess_energy_eV_per_atom": 0.279, "excess_energy_per_nominal_surface_J_m2": 1.24}, "RPBE": {"lengths_scaled_by": 1.0202, "ballistic_conductance_along": {"[001]": {"in_quanta_of_2e2_over_h_per_nm_of_width": 8.8, "per_area_of_the_cross_section_per_fOhm_m2": 0.836, "the_bulk's_per_fOhm_m2": 1.13, "over_the_bulk's": 0.74, "quanta_with_the_chemical_potential_shifted_by_eV": {"-0.2": 8.81, "-0.1": 8.74, "+0.1": 8.88, "+0.2": 9.04}, "conductivity_over_the_bulk's_if_all_states_had_one_lifetime": 0.787}, "[010]": {"in_quanta_of_2e2_over_h_per_nm_of_width": 7.74, "per_area_of_the_cross_section_per_fOhm_m2": 0.735, "the_bulk's_per_fOhm_m2": 0.943, "over_the_bulk's": 0.78, "quanta_with_the_chemical_potential_shifted_by_eV": {"-0.2": 8.24, "-0.1": 7.95, "+0.1": 7.68, "+0.2": 7.78}, "conductivity_over_the_bulk's_if_all_states_had_one_lifetime": 0.841}}, "density_of_states_at_the_chemical_potential_per_eV_and_atom_of_the_conductor": 0.24, "the_bulk's_density_of_states": 0.335, "work_function_eV": 4.26, "excess_energy_eV_per_atom": 0.232, "excess_energy_per_nominal_surface_J_m2": 0.99}}, "agreement_on_the_conductance_per_area": {"[001]": {"range_across_methods_as_percent_of_their_mean": 4, "it_is": "below the bulk's in every method"}, "[010]": {"range_across_methods_as_percent_of_their_mean": 4, "it_is": "below the bulk's in every method"}}, "inside_the_film": {"about": "In r²SCAN. The shares of the conductance along [001] weigh each state by its projections on the atoms' spheres, which favour d orbitals.", "layers": 8, "spacings_of_the_top_layers_in_the_bulk_and_here_A": [[1.089, 0.791], [0.954, 1.13], [0.954, 0.83]], "percent_of_the_conductance_by_layer_from_the_top": [["Al2", 8.1], ["Al2", 10.4], ["Cu2", 23.5], ["Al2", 8.1], ["Al2", 8.1], ["Cu2", 23.5], ["Al2", 10.3], ["Al2", 8.1]]}, "structure_in_r²SCAN": {"repeat_A": [[4.7938, 0.0, 0.0], [0.0, 5.995, 0.0]], "currents'_directions": {"[001]": [1.0, 0.0, 0.0], "[010]": [0.0, -1.0, 0.0]}, "atoms_A": [["Al", 2.397, 4.134, 7.714], ["Al", 4.794, 1.861, 7.714], ["Al", 4.794, 5.052, 8.506], ["Al", 2.397, 0.943, 8.506], ["Cu", 5.992, 2.998, 9.635], ["Cu", 3.595, 2.998, 9.635], ["Al", 4.794, 0.962, 10.466], ["Al", 2.397, 5.033, 10.466], ["Al", 2.397, 2.036, 11.634], ["Al", 4.794, 3.959, 11.634], ["Cu", 3.595, 5.995, 12.465], ["Cu", 5.992, 5.995, 12.465], ["Al", 2.397, 3.941, 13.594], ["Al", 4.794, 2.054, 13.594], ["Al", 4.794, 4.859, 14.386], ["Al", 2.397, 1.136, 14.386]]}, "run_times": ["r²SCAN relaxation of a bulk crystal, in VASP, 4 runs (1 to 6 atoms): 12 to 274 s each on 16 vCPUs (AMD EPYC).", "r²SCAN bands of a bulk crystal, in VASP (6 atoms): 454 s on 32 vCPUs (AMD EPYC).", "PBEsol relaxation of a bulk crystal, in VASP, 4 runs (1 to 6 atoms): 6 to 126 s each on 16 vCPUs (AMD EPYC).", "PBEsol bands of a bulk crystal, in VASP (6 atoms): 163 s on 32 vCPUs (AMD EPYC).", "RPBE relaxation of a bulk crystal, in VASP, 4 runs (1 to 6 atoms): 6 to 134 s each on 16 vCPUs (AMD EPYC).", "RPBE bands of a bulk crystal, in VASP (6 atoms): 176 s on 32 vCPUs (Intel Xeon).", "PBEsol relaxation of a film, in VASP, 2 runs (16 atoms): 190 to 852 s each on 16 vCPUs (AMD EPYC, Intel Xeon).", "r²SCAN relaxation of a film, in VASP (16 atoms): 1,596 s on 16 vCPUs (AMD EPYC).", "r²SCAN single point of a film, in VASP, 2 runs (16 atoms): 884 to 977 s each on 16 vCPUs (AMD EPYC).", "r²SCAN bands of a film, in VASP (16 atoms): 6,072 s on 16 vCPUs (Intel Xeon).", "r²SCAN single point of a bulk crystal, in VASP, 2 runs (1 to 6 atoms): 20 to 670 s each on 16 vCPUs (AMD EPYC, Intel Xeon).", "PBEsol bands of a film, in VASP (16 atoms): 4,012 s on 16 vCPUs (AMD EPYC).", "PBEsol single point of a bulk crystal, in VASP, 2 runs (1 to 6 atoms): 5 to 186 s each on 16 vCPUs (AMD EPYC, Intel Xeon).", "RPBE bands of a film, in VASP (16 atoms): 3,732 s on 16 vCPUs (AMD EPYC).", "RPBE single point of a bulk crystal, in VASP, 2 runs (1 to 6 atoms): 37 to 221 s each on 16 vCPUs (AMD EPYC)."]}